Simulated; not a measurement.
{"formula": "Hf3V8In", "space_group": "R3m", "property": "a calculation that gave no result", "of": {"calculation": "magnetocrystalline anisotropy", "settings": {"functional": "r2SCAN", "self-consistent": false}}, "method": {"name": "magnetocrystalline anisotropy, for the crystal as relaxed in r²SCAN", "program": "dft"}, "notes": ["The remaining notes are on the crystal's structure and ground state.", "r²SCAN can give a metal moments that are too large, or that the real one lacks, and can choose the wrong order."], "caution": "The crystal's structure or ground state is in some doubt; see the notes after the results.", "structure": {"cell": {"a": 5.213, "c": 25.399}, "sites": [["Hf", "3a", 0, 0, 0], ["Hf", "3a", 0, 0, 0.1231], ["Hf", "3a", 0, 0, 0.4978], ["V", "3a", 0, 0, 0.3127], ["V", "3a", 0, 0, 0.8091], ["V", "9b", 0.1619, 0.8381, 0.3954], ["V", "9b", 0.1654, 0.8346, 0.8926], ["In", "3a", 0, 0, 0.6238]], "relaxed_in": "r²SCAN", "starting_structure": "a calculated one from the Alexandria database"}, "ground_state": {"method": "r²SCAN", "program": "dft", "energy_above_hull_meV_per_atom": 52, "magnetic_order": "ferrimagnetic"}, "notes_on_the_results": {"notes": ["The anisotropy is not settled, since the spins' response to spin–orbit coupling comes out unstable. An unstable response may be the method's fault, or the calculated collinear order may be no minimum.", "The remaining notes are on the crystal's structure and ground state.", "In its magnetic order, a distortion shifts atoms by up to 0.04 Å, which is averaged out in the structure that is given."]}, "run_times": {"this_calculation": ["r²SCAN single point with force-theorem magnetic anisotropy, stopped by an error, 3 runs (12 atoms, 192 k-points, spin-polarised): 3.5 to 6.3 min each on 16 vCPUs (Intel Xeon), summing to 14 min."]}}